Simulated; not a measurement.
{"formula": "RbAu(SeO4)2", "space_group": "P-1", "property": "relaxed structure and formation energy", "method": {"name": "r²SCAN", "program": "dft", "known_error": "On oxides and halides in our tests, it missed measured formation enthalpies by 0.07 eV per atom and volumes by 1% on average. Its competing phases and elements may have used any of our builds. Put on one zero, their energies agreed within 0.13 meV per atom in nine of ten, but about one magnetic run in fifty ended in another state."}, "notes": ["The values with spin–orbit coupling rest on a further run, with no atom moved. All the others leave it out.", "The hull is built from a list of measured and predicted phases of these elements, in the same method. Most of those were relaxed by a learned potential and then loosely by DFT, which in a few left the potential's cell as it was.", "In our tests the cohesive energies of 22 transition metals missed by 0.4 eV per atom on average, and a compound carries its elements' errors in proportion.", "A label such as O1 counts that element's sites, in the structure's order.", "The formation energy is relative to bcc Rb, fcc Au, trigonal Se and O₂ molecules.", "In our tests on compounds of Rh, Ir, Pd, Pt or Au with oxygen or a halogen, the gap in r²SCAN was typically 30 to 50% narrower than HSE06's, which may itself be too wide."], "structure": {"cell": {"a": 4.341, "b": 5.238, "c": 9.202, "alpha": 75.28, "beta": 87.47, "gamma": 73.62}, "sites": [["Rb", "1a", 0, 0, 0], ["Au", "1g", 0, 0.5, 0.5], ["Se", "2i", 0.4452, 0.6242, 0.7356], ["O", "2i", 0.2026, 0.7381, 0.5775], ["O", "2i", 0.216, 0.6039, 0.3074], ["O", "2i", 0.3089, 0.4431, 0.8786], ["O", "2i", 0.5106, 0.8999, 0.7573]], "relaxed_in": "r²SCAN", "before_relaxation": {"source": "a calculated one from the Alexandria database", "space_group": "P-1", "cell": {"a": 4.482, "b": 5.563, "c": 9.435, "alpha": 74.48, "beta": 86.63, "gamma": 73.24}, "sites": [["Rb", "1a", 0, 0, 0], ["Au", "1g", 0, 0.5, 0.5], ["Se", "2i", 0.4372, 0.6065, 0.7359], ["O", "2i", 0.1896, 0.7259, 0.5814], ["O", "2i", 0.2243, 0.607, 0.311], ["O", "2i", 0.3172, 0.4168, 0.8781], ["O", "2i", 0.4911, 0.8711, 0.7609]]}}, "values": {"formation_energy_eV_per_atom": -0.777, "energy_above_hull_meV_per_atom": 13, "cohesive_energy_eV_per_atom": 3.44, "band_gap_eV": 2.34, "gap_is_direct": false, "least_direct_gap_eV": 2.49, "density_g_per_cm3": 4.86, "volume_Å3_per_atom": 16.17, "magnetic_order": "none", "formation_energy_with_spin_orbit_eV_per_atom": -0.783, "band_gap_with_spin_orbit_eV": 2.39, "least_direct_gap_with_spin_orbit_eV": 2.54, "dimensions_of_bonding": 3, "is_polar": false, "nearest_neighbours_Å": {"Se–O": 1.61, "Au–O": 1.99, "Rb–O": 2.96}, "neighbours": {"Rb": "12 O at 2.96 to 3.38 Å [RbO₁₂ cuboctahedron]", "Au": "4 O at 1.99 Å [AuO₄ square]", "Se": "4 O (2 at 1.61, 1 at 1.71 and 1 at 1.72 Å) [SeO₄ tetrahedron, angles 103 to 116°]", "O1": "1 Se at 1.71 Å and 1 Au at 1.99 Å (Se–O–Au 124°)", "O2": "1 Se at 1.72 Å, 1 Au at 1.99 Å (Se–O–Au 120°) and 1 Rb at 3.06 Å", "O3": "1 Se at 1.61 Å and 3 Rb (1 at 2.96, 1 at 3.27 and 1 at 3.30 Å)", "O4": "1 Se at 1.61 Å and 2 Rb at 3.11 and 3.38 Å"}, "shortest_distances_of_other_pairs_Å": {"Rb–Se": 3.66}, "lowest_mixture_of_other_formulas": [{"formula": "Rb2Se2O7", "space_group": "C2/c", "share_of_atoms": 0.458, "formation_energy_eV_per_atom": -1.21, "structure_is_from": "the Materials Project"}, {"formula": "Au2(Se2O5)(SeO3)2", "space_group": "C2/c", "share_of_atoms": 0.354, "formation_energy_eV_per_atom": -0.575, "structure_is_from": "the Materials Project"}, {"formula": "Au2O3", "space_group": "Fdd2", "share_of_atoms": 0.104, "formation_energy_eV_per_atom": -0.144, "structure_is_from": "the Materials Project"}, {"formula": "O2", "space_group": "C2/m", "share_of_atoms": 0.083, "formation_energy_eV_per_atom": -0.028, "structure_is_from": "the Materials Project"}], "energy_above_that_mixture_meV_per_atom": -1}, "measured": ["Measured on RbAuSe2O8 (C2/m): volume 15.55 Å³/atom (diffraction)."], "notes_on_the_results": {"notes": ["DFT reaches this structure both by itself and after a learned potential has taken the relaxation's first steps. No distortion of lower symmetry was looked for, except any that an order of spins or orbitals brings, so the crystal may be unstable against one.", "Through its 4 O, Au shares corners with 4 Se. Through its 4 O, Se shares corners with 2 Au. That count leaves out Rb.", "The crystal lies 13 meV per atom above another structure of this formula, a measured one (COD 1510266) in space group C2/m. That structure has a formation energy of −0.790 eV per atom and 15.9 Å³ per atom, and is listed with 12 atoms in its primitive cell. On its own mesh of k-points, that structure's gap is 1.9 eV in r²SCAN.", "No moments survive from a start with parallel spins.", "The band gap is indirect, from the zone-boundary point k = (0.5, 0.5, 0) to a point near k = (0.22, 0.13, 0.41). The least direct gap lies at the zone-boundary point k = (0.5, 0, 0). Here k is in the reciprocal axes of the conventional cell."]}, "run_times": {"relaxation_and_ground_state": ["The learned potential PET-MAD, first guess at the structure, which DFT may not use (12 atoms): 19 s on 4 vCPUs (AMD EPYC).", "r²SCAN single point, 3 runs (12 atoms): from 11 s (36 k-points) to 15 s (40 k-points, spin-polarised) on 4 vCPUs (Intel Xeon), summing to 41 s.", "r²SCAN single point (12 atoms, 216 k-points): 12 s on 16 vCPUs (Intel Xeon).", "r²SCAN relaxation, 2 runs (12 atoms): 13 s (32 k-points, 8 steps) and 36 s (48 k-points, 11 steps) on 16 vCPUs (Intel Xeon).", "r²SCAN single point with band energies, 2 runs (12 atoms, 48 k-points): 7 s (bands at 74 k-points) and 14 s (bands at 188 k-points) on 16 vCPUs (Intel Xeon).", "r²SCAN single point with band energies (12 atoms, 48 k-points, bands at 30 k-points): 18 s on 4 vCPUs (Intel Xeon).", "r²SCAN+SOC single point with band energies (12 atoms, 36 k-points, bands at 16 k-points): 14 s on 16 vCPUs (Intel Xeon).", "Together these used 31 vCPU-minutes."]}}